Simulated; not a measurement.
{"formula": "Hg2Ni2OF6", "space_group": "Fd-3m", "property": "magnetic ground state among collinear orders", "method": {"name": "r²SCAN+U (U = 2.4 eV on Ni)", "program": "dft", "known_error": "On oxides and halides with a U in our tests, it told rightly whether a magnet has a net moment or is an antiferromagnet in 158 of 184, missed measured ordered moments by 0.3 μB on average, and gave an order to 10 of 11 that really have none. Its competing phases and elements may have used one too. Put on one zero, their energies agreed within 0.13 meV per atom in nine of ten, but about one magnetic run in fifty ended in another state."}, "notes": ["The moments are spins alone, and a site's is that within a sphere whose radius is about 0.4 of its atom's shortest bond.", "The values with spin–orbit coupling rest on a further run, with no atom moved and the spins started along c. All the others leave it out.", "In our tests on five chlorides and bromides, the gap in r²SCAN with a U was up to 1.5 eV too narrow. We have tested no fluoride, whose gap may be several eV too narrow.", "With spin–orbit coupling a gap in r²SCAN+U is usually too narrow, so it needn't be nearer the real one than the gap without."], "caution": "Some of these results are doubtful; see the notes after them.", "values": {"magnetic_order": "antiferromagnetic", "kind_of_order_is_decided_in_this_method": true, "net_moment_μB_per_formula_unit": 0.0, "site_moments_μB": {"Ni": [1.74, -1.74], "F": [0.06, -0.06, 0.0]}, "with_spin_orbit": {"sizes_of_spin_moments_μB": {"Ni": 1.74}}, "without_it_on_the_same_k_points": {"sizes_of_spin_moments_μB": {"Ni": 1.74}}, "list_of_orders": [{"order": "the ground state's order (spins opposed in 2/3 of the Ni–Ni pairs at 3.66 Å and 2/3 at 6.35 Å)", "energy_meV_per_magnetic_atom": -14.5}, {"order": "spins opposed in 2/3 of the Ni–Ni pairs at 3.66 Å and 1/3 at 6.35 Å", "energy_meV_per_magnetic_atom": -14.3}, {"order": "spins opposed in half of the Ni–Ni pairs at 3.66 Å and half at 6.35 Å", "energy_meV_per_magnetic_atom": -10.9}, {"order": "spins opposed in 1/3 of the Ni–Ni pairs at 3.66 Å and 2/3 at 6.35 Å", "energy_meV_per_magnetic_atom": -7.4}, {"order": "parallel spins", "energy_meV_per_magnetic_atom": 0}]}, "structure": {"origin_choice": 2, "cell": {"a": 10.363}, "sites": [["Hg", "16c", 0, 0, 0], ["Ni", "16d", 0.5, 0.5, 0.5], ["O", "8a", 0.125, 0.125, 0.125], ["F", "48f", 0.426, 0.125, 0.125]], "relaxed_in": "r²SCAN+U (U = 2.4 eV on Ni)", "starting_structure": "a measured one from the Crystallography Open Database"}, "ground_state": {"method": "r²SCAN+U", "program": "dft", "energy_above_hull_meV_per_atom": 0}, "notes_on_the_results": {"notes": ["By their coarse meshes of k-points, the list's energies can be several meV off.", "Spins are opposed in 2/3 of the Ni–Ni pairs at 3.66 Å. The spins form alternating (100) layers, 2.6 Å apart.", "This is the lowest state found from six collinear starts. The list's distances and energies, per Ni, are from rougher runs with fewer k-points, on the structure relaxed from parallel spins. With the full k-points, and relaxed only where that promised a gain, this state lies 14.5 meV per Ni below parallel spins. Relaxing this order promised next to no gain, so its structure is the one to which the parallel start relaxed. The list leaves out the state without moments, which lies at +2575."]}}